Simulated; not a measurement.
{"formula": "NaNb3Te4O16", "space_group": "P2_1/m", "property": "band gap", "method": {"name": "HSE06, without phonons or spin–orbit coupling, but for the values that name the coupling", "program": "dft", "known_error": "In our tests on 25 oxides of early transition metals to which it gave 2 to 4 eV, HSE06 missed the measured gap, mostly an edge of absorption, by 0.4 eV on average, and was usually too wide."}, "notes": ["The change that spin–orbit coupling makes to the gap is from HSE06 made self-consistent with it.", "Coordinates of k are in the reciprocal axes of the conventional cell."], "structure": {"cell": {"a": 6.635, "b": 7.46, "c": 14.161, "beta": 102.9}, "sites": [["Na", "2a", 0, 0, 0], ["Nb", "2d", 0.5, 0, 0.5], ["Nb", "4f", 0.424, 0.0003, 0.2253], ["Te", "2e", 0.014, 0.25, 0.5025], ["Te", "2e", 0.0706, 0.25, 0.7883], ["Te", "2e", 0.5578, 0.25, 0.0011], ["Te", "2e", 0.9078, 0.25, 0.2253], ["O", "2e", 0.1932, 0.25, 0.9183], ["O", "2e", 0.357, 0.25, 0.1883], ["O", "2e", 0.4901, 0.25, 0.7607], ["O", "2e", 0.5787, 0.25, 0.5201], ["O", "2e", 0.8534, 0.25, 0.0793], ["O", "2e", 0.8761, 0.25, 0.3758], ["O", "4f", 0.1221, 0.5616, 0.2028], ["O", "4f", 0.2025, 0.0601, 0.4928], ["O", "4f", 0.2804, 0.5549, 0.7824], ["O", "4f", 0.3752, 0.5589, 0.0731], ["O", "4f", 0.4533, 0.0338, 0.3574]], "relaxed_in": "r²SCAN", "starting_structure": "a measured one from the Crystallography Open Database"}, "values": {"band_gap_eV": 3.19, "gap_type": "indirect, but nearly direct", "valence_top_at": "Γ", "conduction_bottom_at": "zone-boundary point k = (0.5, 0, −0.5)", "least_direct_gap_eV": 3.22, "least_direct_gap_at": "Γ", "band_gap_with_spin_orbit_eV": 3.19, "least_direct_gap_with_spin_orbit_eV": 3.22}, "ground_state": {"method": "r²SCAN", "program": "dft", "energy_above_hull_meV_per_atom": 0, "band_gap_eV": 2.44, "band_gap_with_spin_orbit_eV": 2.43, "magnetic_order": "none"}, "run_times": {"this_property": ["HSE06 single point with band energies (48 atoms, 16 k-points, bands at 4 k-points): 47 s on 32 vCPUs (AMD EPYC).", "HSE06 single point with band energies (48 atoms, 9 k-points, bands at 2 k-points): 41 s on 16 vCPUs (AMD EPYC).", "HSE06+SOC single point with band energies (48 atoms, 9 k-points, bands at 2 k-points): 3.4 min on 32 vCPUs (AMD EPYC).", "Together these used 2.4 vCPU-hours."]}}